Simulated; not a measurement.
{"formula": "SrN2", "space_group": "C2/c", "property": "band gap", "method": {"name": "HSE06, without phonons or spin–orbit coupling", "program": "dft", "known_error": "In our tests HSE06 left no gap in two magnets that are measured to have one of about 1 eV or more."}, "notes": ["The calculation keeps the crystal's symmetry, so it could miss a gap that needs orbitals or charges to order, or atoms to pair.", "The remaining notes are on the crystal's structure and ground state.", "r²SCAN makes azides too stable beside N₂. So an azide can seem stable though the real one would release energy by giving off N₂."], "caution": "The crystal's structure or ground state is in some doubt; see the notes after the results.", "values": {"band_gap_eV": 0.0, "sizes_of_the_largest_moments_within_atomic_spheres_μB": {"N": 0.28}}, "structure": {"cell": {"a": 6.672, "b": 4.159, "c": 6.892, "beta": 104.96}, "sites": [["Sr", "4e", 0, 0.1937, 0.25], ["N", "8f", 0.202, 0.3634, 0.9497]], "relaxed_in": "r²SCAN", "starting_structure": "a calculated one from the Open Quantum Materials Database"}, "ground_state": {"method": "r²SCAN", "program": "dft", "energy_above_hull_meV_per_atom": 10, "band_gap_eV": 0.0, "magnetic_order": "antiferromagnetic"}, "notes_on_the_results": {"notes": ["The remaining notes are on the crystal's structure and ground state.", "The crystal lies 10 meV per atom above another structure of this formula, a measured one (COD 1534678) in space group I4/mmm.", "Only some starts reach its moments, and DFT often gives such a metal moments that the real one lacks, so this one's may not be real."]}, "run_times": {"this_property": ["HSE06 single point with band energies (12 atoms, 96 k-points, bands at 9 k-points, spin-polarised): 39 s on 16 vCPUs (AMD EPYC)."]}}